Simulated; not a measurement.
{"formula": "NiVSe4", "space_group": "Cm", "property": "Bader charges", "method": {"name": "r²SCAN+rVV10, with Bader's analysis of the density", "program": "our DFT code", "known_error": "In our tests on over 100 crystals, our DFT code's and VASP's mean charges of an element differed by 0.01 e in the median, and by about 0.3 e at most, in perchlorates, where our DFT code's match a calculation with all the electrons."}, "notes": ["Sites are numbered by element in the order of the structure's list, and are given only where an element's atoms differ by 0.05 e or more.", "A Bader charge is not an oxidation state: in a salt it's usually smaller, and in an alloy it also counts how the atoms share the space.", "Our own script averages the atoms' charges, and gives any maximum of the density on a bond between two like atoms of a non-metal or metalloid to those atoms.", "Electrons between the atoms, as in an electride, count as an atom's unless the density has a maximum there.", "The remaining notes are on the crystal's structure and ground state.", "Without a U, r²SCAN+rVV10 can turn an insulating sulfide or selenide with moments into a metal, as r²SCAN did GaV₄S₈ in our tests, though most such metals had no gap in HSE06 either.", "r²SCAN+rVV10 can give a metal moments that are too large, or that the real one lacks, and can choose the wrong order."], "caution": "The crystal's structure or ground state is in some doubt; see the notes after the results.", "values": {"mean_charges_e": {"Ni": 0.52, "V": 1.41, "Se": -0.48}, "charges_of_unlike_sites_e": {"Se1": -0.51, "Se2": -0.4, "Se3": -0.45, "Se4": -0.56}, "mean_basin_volumes_Å3": {"Ni": 10.3, "V": 9.7, "Se": 24.6}}, "structure": {"cell": {"a": 12.825, "b": 3.441, "c": 6.088, "beta": 117.91}, "sites": [["Ni", "2a", 0, 0, 0], ["V", "2a", 0.4947, 0, 0.5156], ["Se", "2a", 0.1163, 0, 0.4455], ["Se", "2a", 0.3822, 0, 0.0459], ["Se", "2a", 0.6232, 0, 0.9681], ["Se", "2a", 0.8665, 0, 0.5528]], "relaxed_in": "r²SCAN+rVV10", "starting_structure": "a calculated one from the Alexandria database"}, "ground_state": {"method": "r²SCAN+rVV10", "program": "our DFT code", "energy_above_hull_meV_per_atom": 62, "magnetic_order": "ferromagnetic", "kind_of_order_is_decided_in_this_method": false}, "notes_on_the_results": {"notes": ["The remaining notes are on the crystal's structure and ground state.", "The crystal's relaxation moved far from the starting structure.", "The magnetic order is undecided, since the lowest states are too close to rank with confidence."]}, "run_times": {"this_property": ["Our DFT code, r²SCAN+rVV10 single point with Bader charges (6 atoms, 784 k-points, spin-polarised): 71 s on 16 vCPUs (AMD EPYC)."]}}